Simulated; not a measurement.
{"formula": "Cr4RuPt", "space_group": "F-43m", "property": "magnetic ground state among collinear orders", "method": {"name": "r²SCAN", "program": "dft", "known_error": "On metals of V to Ni other than oxides and halides in our tests, it told rightly whether a magnet has a net moment or is an antiferromagnet in 82 of 96, made strong magnets' net moments 14% too large on average, and gave moments to 13 of 22 that have no magnetic order. Its competing phases and elements may have used any of our builds. Put on one zero, their energies agreed within 0.13 meV per atom in nine of ten, but about one magnetic run in fifty ended in another state."}, "notes": ["The values leave out spin–orbit coupling.", "r²SCAN puts the magnetic metals Cr, Fe and Co too low in energy beside many of their compounds, so one that has been made can seem unstable, most of all where that element is among its competing phases."], "structure": {"cell": {"a": 6.653}, "sites": [["Cr", "16e", 0.6236, 0.6236, 0.6236], ["Ru", "4a", 0, 0, 0], ["Pt", "4c", 0.25, 0.25, 0.25]], "relaxed_in": "r²SCAN", "starting_structure": "a calculated one from the Alexandria database"}, "values": {"magnetic_order": "none", "kind_of_order_is_decided_in_this_method": true, "net_moment_μB_per_formula_unit": 0.0}, "ground_state": {"method": "r²SCAN", "program": "dft", "energy_above_hull_meV_per_atom": 281}, "notes_on_the_results": {"notes": ["No lower state came from starting with parallel or opposed spins."]}}